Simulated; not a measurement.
{"material": "Zn₀.₅₆₂₅Cd₀.₄₃₇₅S/GaP₀.₅₆₂₅Sb₀.₄₃₇₅ on GaAs(110)", "family": "junctions between semiconductors of different families", "design": {"substrate": "GaAs", "face": "110", "first": "Zn0.5625Cd0.4375S", "second": "GaP0.5625Sb0.4375"}, "junction": "Zn₀.₅₆₂₅Cd₀.₄₃₇₅S/GaP₀.₅₆₂₅Sb₀.₄₃₇₅ on GaAs(110)", "substrate": "GaAs", "face": "110", "method": "VASP 6.6.1. Each layer is strained to the substrate's lattice and relaxed in r²SCAN+rVV10. Its band edges are HSE06's, plus the shift that spin–orbit coupling gives the valence edge in r²SCAN. A superlattice of the two, relaxed in r²SCAN, lines them up. An alloy's conduction edge is the centre of its lowest unfolded valley. In the second layer, high levels have a lower weight in that centre, which falls to nothing between 1.2 and 1.6 eV above the mean energy of the lower half of the valley's weight. In both layers, the small cell gives only each valley's mean over its equivalent points, which is split as the same strain splits it in the parent crystals, by their HSE06 runs. A parent with no gap, or with no run under this sign of strain, takes a similar crystal's splitting. An alloy's valence edge comes from the centre of its cell's three top levels, split again by the standard three-band formula, with its parents' calculated splitting under this strain and the cell's own strength of spin–orbit coupling.", "check_against_measurements": {"summary": "Against 14 measured junctions between families, the barrier for holes missed by 0.38 eV on average and by up to 0.75. Ten have germanium or its tin alloy as one side, six of them from one laboratory, and all ten steps came out too large in size. Only two join a III–V to a II–VI, and both came out about 0.2 eV too small. The other two, with silicon and copper chloride, came out 0.6 eV too small, and silicon-rich layers were left out of these rules after that was seen. Ten were measured on (001), where the offset depends on the interface's make-up, and all were calculated on (110). Barriers for electrons missed by 0.34 on average, their changes were no better than predicting none, and the gaps weren't scored.", "properties": {"barrier for holes": {"bar": "missed, with values 0.38 eV off on average against a bar of 0.34, though its error in a change is 0.17 where predicting no change has 0.49", "least_change_taken_as_resolved": "0.65 eV"}}, "failed": {"barrier for electrons": "an error in a change of 0.34 eV, against a bar of 0.17 and 0.33 for predicting no change"}}, "limits": "The atoms are at rest and the interfaces abrupt. Each layer is taken as coherent and uniform, whether or not it could be grown so. This method's gaps are mostly too small, by up to about 0.3 eV in cubic III–V compounds, 0.5 in cubic II–VI ones and 0.9 in ZnO, so it can close a narrow gap that is really open. Real interfaces between families mix and dope each other, which is left out. Against the centre of the top levels in cells of 256 atoms, in r²SCAN without spin–orbit coupling, an alloy's valence edge was mostly within 0.04 eV, but up to 0.12 too low in alloys of very unlike anions, whose highest, partly localised level lay up to 0.18 above it. The small cell also mixes the valleys, so the conduction edge can lie 0.3 eV or more above the cell's lowest level, and is then uncertain by about 0.1. The check against measurements was made without the lower weight of high levels or the parents' splitting of the valleys, so it doesn't test those steps.", "definition": "A barrier is the step in energy that a carrier meets in passing from the first layer into the second, as the mean of the superlattice's two interfaces. For electrons it is the second layer's conduction edge less the first's, and for holes the first layer's valence edge less the second's.", "barriers_eV": {"HSE06": {"electrons": 0.538, "holes": -1.704}, "HSE06 with spin–orbit coupling": {"electrons": 0.538, "holes": -1.814}}, "alignment_as_calculated": "of type II, with electrons in the first layer and holes in the second, whose edges lie 0.74 eV apart, though its smaller barrier is near enough to zero for the method's error to change the type", "first_layer": {"material": "Zn0.5625Cd0.4375S", "cell": "one special quasirandom structure of 32 atoms", "unstrained_a_by_Vegards_law_A": 5.586, "mean_strain_in_plane_percent": 1.16, "strain_along_growth_axis_percent": -1.31, "mean_tensile_stress_in_plane_GPa": 1.4, "mean_bond_lengths_A": {"Cd–S": 2.531, "Zn–S": 2.354}, "band_gap_eV": {"HSE06": 2.561, "HSE06 with spin–orbit coupling": 2.556}, "HSE06_valleys_above_conduction_edge_eV": {"Γ": [0.0], "L": [1.53, 1.53, 1.68, 1.68], "X": [1.73, 1.73, 1.75], "Δ": [1.88, 1.88, 1.88]}, "splitting_of_top_two_valence_bands_from_its_parents_under_this_strain_eV": 0.089, "small_cells_own_highest_level_above_the_valence_edge_eV": 0.026, "structure_before_relaxing": {"cell_A": [[7.992, 0.0, 0.0], [0.0, 11.302, 0.0], [0.0, 0.0, 7.845]], "symbols": ["Zn", "S", "Zn", "S", "Zn", "S", "Cd", "S", "Zn", "S", "Zn", "S", "Zn", "S", "Zn", "S", "Zn", "S", "Cd", "S", "Cd", "S", "Cd", "S", "Cd", "S", "Zn", "S", "Cd", "S", "Cd", "S"], "positions_A": [[0.0, 0.0, 0.981], [0.0, 1.413, 2.942], [1.998, 2.826, 2.942], [1.998, 4.238, 0.981], [0.0, 0.0, 4.903], [0.0, 1.413, 6.865], [1.998, 2.826, 6.865], [1.998, 4.238, 4.903], [0.0, 5.651, 0.981], [0.0, 7.064, 2.942], [1.998, 8.476, 2.942], [1.998, 9.889, 0.981], [0.0, 5.651, 4.903], [0.0, 7.064, 6.865], [1.998, 8.476, 6.865], [1.998, 9.889, 4.903], [3.996, 0.0, 0.981], [3.996, 1.413, 2.942], [5.994, 2.826, 2.942], [5.994, 4.238, 0.981], [3.996, 0.0, 4.903], [3.996, 1.413, 6.865], [5.994, 2.826, 6.865], [5.994, 4.238, 4.903], [3.996, 5.651, 0.981], [3.996, 7.064, 2.942], [5.994, 8.476, 2.942], [5.994, 9.889, 0.981], [3.996, 5.651, 4.903], [3.996, 7.064, 6.865], [5.994, 8.476, 6.865], [5.994, 9.889, 4.903]]}, "structure_after_relaxing": {"cell_A": [[7.992, 0.0, 0.0], [0.0, 11.302, 0.0], [0.0, 0.0, 7.797]], "symbols": ["Zn", "S", "Zn", "S", "Zn", "S", "Cd", "S", "Zn", "S", "Zn", "S", "Zn", "S", "Zn", "S", "Zn", "S", "Cd", "S", "Cd", "S", "Cd", "S", "Cd", "S", "Zn", "S", "Cd", "S", "Cd", "S"], "positions_A": [[0.034, -0.083, 1.009], [0.123, 1.283, 2.927], [1.927, 2.781, 2.902], [1.865, 4.25, 1.09], [0.039, -0.089, 4.839], [0.008, 1.156, 6.818], [1.946, 2.782, 6.828], [1.878, 4.23, 4.748], [0.033, 5.71, 1.01], [0.011, 7.118, 2.905], [1.946, 8.504, 2.898], [1.982, 9.876, 0.977], [0.038, 5.712, 4.829], [0.135, 6.985, 6.83], [1.935, 8.495, 6.85], [1.866, 9.767, 4.875], [3.953, -0.063, 1.017], [3.865, 1.446, 2.82], [6.048, 2.758, 2.913], [6.108, 4.388, 0.98], [3.952, -0.101, 4.83], [4.003, 1.309, 6.926], [6.062, 2.777, 6.836], [6.109, 4.37, 4.87], [3.946, 5.693, 1.026], [4.006, 7.357, 2.923], [6.066, 8.511, 2.898], [5.999, 10.006, 1.097], [3.951, 5.696, 4.824], [3.877, 7.223, 6.825], [6.07, 8.486, 6.861], [6.119, 9.894, 4.763]]}}, "second_layer": {"material": "GaP0.5625Sb0.4375", "cell": "one special quasirandom structure of 32 atoms", "unstrained_a_by_Vegards_law_A": 5.73, "mean_strain_in_plane_percent": -1.38, "strain_along_growth_axis_percent": 0.77, "mean_tensile_stress_in_plane_GPa": -2.0, "mean_bond_lengths_A": {"Ga–P": 2.377, "Ga–Sb": 2.59}, "band_gap_eV": {"HSE06": 1.395, "HSE06 with spin–orbit coupling": 1.279}, "HSE06_valleys_above_conduction_edge_eV": {"L": [0.24, 0.24, 0.0, 0.0], "Δ": [0.15, 0.15, 0.01], "X": [0.22, 0.22, 0.06], "Γ": [0.17]}, "splitting_of_top_two_valence_bands_from_its_parents_under_this_strain_eV": 0.1, "small_cells_own_highest_level_above_the_valence_edge_eV": 0.145, "structure_before_relaxing": {"cell_A": [[7.992, 0.0, 0.0], [0.0, 11.302, 0.0], [0.0, 0.0, 8.171]], "symbols": ["Ga", "P", "Ga", "P", "Ga", "Sb", "Ga", "P", "Ga", "P", "Ga", "P", "Ga", "Sb", "Ga", "Sb", "Ga", "P", "Ga", "P", "Ga", "P", "Ga", "Sb", "Ga", "P", "Ga", "Sb", "Ga", "Sb", "Ga", "Sb"], "positions_A": [[0.0, 0.0, 1.021], [0.0, 1.413, 3.064], [1.998, 2.826, 3.064], [1.998, 4.238, 1.021], [0.0, 0.0, 5.107], [0.0, 1.413, 7.15], [1.998, 2.826, 7.15], [1.998, 4.238, 5.107], [0.0, 5.651, 1.021], [0.0, 7.064, 3.064], [1.998, 8.476, 3.064], [1.998, 9.889, 1.021], [0.0, 5.651, 5.107], [0.0, 7.064, 7.15], [1.998, 8.476, 7.15], [1.998, 9.889, 5.107], [3.996, 0.0, 1.021], [3.996, 1.413, 3.064], [5.994, 2.826, 3.064], [5.994, 4.238, 1.021], [3.996, 0.0, 5.107], [3.996, 1.413, 7.15], [5.994, 2.826, 7.15], [5.994, 4.238, 5.107], [3.996, 5.651, 1.021], [3.996, 7.064, 3.064], [5.994, 8.476, 3.064], [5.994, 9.889, 1.021], [3.996, 5.651, 5.107], [3.996, 7.064, 7.15], [5.994, 8.476, 7.15], [5.994, 9.889, 5.107]]}, "structure_after_relaxing": {"cell_A": [[7.992, 0.0, 0.0], [0.0, 11.302, 0.0], [0.0, 0.0, 8.166]], "symbols": ["Ga", "P", "Ga", "P", "Ga", "Sb", "Ga", "P", "Ga", "P", "Ga", "P", "Ga", "Sb", "Ga", "Sb", "Ga", "P", "Ga", "P", "Ga", "P", "Ga", "Sb", "Ga", "P", "Ga", "Sb", "Ga", "Sb", "Ga", "Sb"], "positions_A": [[0.158, 0.007, 1.186], [0.046, 1.497, 2.997], [2.012, 2.845, 3.045], [2.018, 4.188, 1.075], [0.0, 0.167, 4.915], [0.022, 1.45, 7.181], [2.099, 2.993, 7.146], [2.027, 4.186, 5.033], [0.007, 5.478, 1.142], [0.051, 6.963, 3.005], [2.023, 8.363, 2.926], [2.035, 9.928, 1.129], [0.169, 5.621, 4.958], [0.063, 6.983, 7.178], [1.999, 8.664, 7.335], [2.018, 9.91, 5.055], [3.859, 0.128, 1.064], [3.955, 1.485, 3.028], [5.987, 2.71, 2.931], [5.968, 4.19, 1.107], [3.98, 0.278, 5.092], [3.935, 1.493, 7.202], [5.852, 2.864, 7.325], [5.98, 4.197, 5.069], [3.986, 5.507, 1.164], [3.948, 6.967, 3.003], [5.976, 8.2, 3.039], [5.979, 9.907, 1.088], [3.84, 5.654, 4.939], [3.944, 6.99, 7.178], [6.004, 8.497, 7.124], [5.961, 9.917, 5.0]]}}, "superlattice_before_relaxing": {"cell_A": [[7.992, 0.0, 0.0], [0.0, 11.302, 0.0], [0.0, 0.0, 31.925]], "symbols": ["Zn", "S", "Zn", "S", "Zn", "S", "Cd", "S", "Zn", "S", "Zn", "S", "Zn", "S", "Zn", "S", "Zn", "S", "Cd", "S", "Cd", "S", "Cd", "S", "Cd", "S", "Zn", "S", "Cd", "S", "Cd", "S", "Zn", "S", "Zn", "S", "Zn", "S", "Cd", "S", "Zn", "S", "Zn", "S", "Zn", "S", "Zn", "S", "Zn", "S", "Cd", "S", "Cd", "S", "Cd", "S", "Cd", "S", "Zn", "S", "Cd", "S", "Cd", "S", "Ga", "P", "Ga", "P", "Ga", "Sb", "Ga", "P", "Ga", "P", "Ga", "P", "Ga", "Sb", "Ga", "Sb", "Ga", "P", "Ga", "P", "Ga", "P", "Ga", "Sb", "Ga", "P", "Ga", "Sb", "Ga", "Sb", "Ga", "Sb", "Ga", "P", "Ga", "P", "Ga", "Sb", "Ga", "P", "Ga", "P", "Ga", "P", "Ga", "Sb", "Ga", "Sb", "Ga", "P", "Ga", "P", "Ga", "P", "Ga", "Sb", "Ga", "P", "Ga", "Sb", "Ga", "Sb", "Ga", "Sb"], "positions_A": [[0.034, 11.219, 1.009], [0.123, 1.283, 2.927], [1.927, 2.781, 2.902], [1.865, 4.25, 1.09], [0.039, 11.213, 4.839], [0.008, 1.156, 6.818], [1.946, 2.782, 6.828], [1.878, 4.23, 4.748], [0.033, 5.71, 1.01], [0.011, 7.118, 2.905], [1.946, 8.504, 2.898], [1.982, 9.876, 0.977], [0.038, 5.712, 4.829], [0.135, 6.985, 6.83], [1.935, 8.495, 6.85], [1.866, 9.767, 4.875], [3.953, 11.239, 1.017], [3.865, 1.446, 2.82], [6.048, 2.758, 2.913], [6.108, 4.388, 0.98], [3.952, 11.201, 4.83], [4.003, 1.309, 6.926], [6.062, 2.777, 6.836], [6.109, 4.37, 4.87], [3.946, 5.693, 1.026], [4.006, 7.357, 2.923], [6.066, 8.511, 2.898], [5.999, 10.006, 1.097], [3.951, 5.696, 4.824], [3.877, 7.223, 6.825], [6.07, 8.486, 6.861], [6.119, 9.894, 4.763], [0.034, 11.219, 8.806], [0.123, 1.283, 10.724], [1.927, 2.781, 10.699], [1.865, 4.25, 8.886], [0.039, 11.213, 12.636], [0.008, 1.156, 14.615], [1.946, 2.782, 14.625], [1.878, 4.23, 12.544], [0.033, 5.71, 8.807], [0.011, 7.118, 10.702], [1.946, 8.504, 10.695], [1.982, 9.876, 8.774], [0.038, 5.712, 12.626], [0.135, 6.985, 14.627], [1.935, 8.495, 14.647], [1.866, 9.767, 12.671], [3.953, 11.239, 8.814], [3.865, 1.446, 10.617], [6.048, 2.758, 10.709], [6.108, 4.388, 8.776], [3.952, 11.201, 12.626], [4.003, 1.309, 14.723], [6.062, 2.777, 14.632], [6.109, 4.37, 12.667], [3.946, 5.693, 8.822], [4.006, 7.357, 10.719], [6.066, 8.511, 10.695], [5.999, 10.006, 8.893], [3.951, 5.696, 12.621], [3.877, 7.223, 14.622], [6.07, 8.486, 14.657], [6.119, 9.894, 12.56], [0.158, 0.007, 16.779], [0.046, 1.497, 18.591], [2.012, 2.845, 18.638], [2.018, 4.188, 16.668], [0.0, 0.167, 20.508], [0.022, 1.45, 22.774], [2.099, 2.993, 22.74], [2.027, 4.186, 20.626], [0.007, 5.478, 16.735], [0.051, 6.963, 18.598], [2.023, 8.363, 18.519], [2.035, 9.928, 16.722], [0.169, 5.621, 20.551], [0.063, 6.983, 22.771], [1.999, 8.664, 22.928], [2.018, 9.91, 20.648], [3.859, 0.128, 16.657], [3.955, 1.485, 18.621], [5.987, 2.71, 18.524], [5.968, 4.19, 16.7], [3.98, 0.278, 20.686], [3.935, 1.493, 22.795], [5.852, 2.864, 22.918], [5.98, 4.197, 20.662], [3.986, 5.507, 16.757], [3.948, 6.967, 18.596], [5.976, 8.2, 18.633], [5.979, 9.907, 16.681], [3.84, 5.654, 20.532], [3.944, 6.99, 22.771], [6.004, 8.497, 22.717], [5.961, 9.917, 20.593], [0.158, 0.007, 24.945], [0.046, 1.497, 26.757], [2.012, 2.845, 26.804], [2.018, 4.188, 24.834], [0.0, 0.167, 28.675], [0.022, 1.45, 30.94], [2.099, 2.993, 30.906], [2.027, 4.186, 28.792], [0.007, 5.478, 24.901], [0.051, 6.963, 26.764], [2.023, 8.363, 26.685], [2.035, 9.928, 24.889], [0.169, 5.621, 28.717], [0.063, 6.983, 30.938], [1.999, 8.664, 31.094], [2.018, 9.91, 28.814], [3.859, 0.128, 24.823], [3.955, 1.485, 26.787], [5.987, 2.71, 26.69], [5.968, 4.19, 24.866], [3.98, 0.278, 28.852], [3.935, 1.493, 30.962], [5.852, 2.864, 31.084], [5.98, 4.197, 28.828], [3.986, 5.507, 24.923], [3.948, 6.967, 26.762], [5.976, 8.2, 26.799], [5.979, 9.907, 24.848], [3.84, 5.654, 28.698], [3.944, 6.99, 30.938], [6.004, 8.497, 30.883], [5.961, 9.917, 28.759]]}, "superlattice_after_relaxing": {"cell_A": [[7.992, 0.0, 0.0], [0.0, 11.302, 0.0], [0.0, 0.0, 31.925]], "symbols": ["Zn", "S", "Zn", "S", "Zn", "S", "Cd", "S", "Zn", "S", "Zn", "S", "Zn", "S", "Zn", "S", "Zn", "S", "Cd", "S", "Cd", "S", "Cd", "S", "Cd", "S", "Zn", "S", "Cd", "S", "Cd", "S", "Zn", "S", "Zn", "S", "Zn", "S", "Cd", "S", "Zn", "S", "Zn", "S", "Zn", "S", "Zn", "S", "Zn", "S", "Cd", "S", "Cd", "S", "Cd", "S", "Cd", "S", "Zn", "S", "Cd", "S", "Cd", "S", "Ga", "P", "Ga", "P", "Ga", "Sb", "Ga", "P", "Ga", "P", "Ga", "P", "Ga", "Sb", "Ga", "Sb", "Ga", "P", "Ga", "P", "Ga", "P", "Ga", "Sb", "Ga", "P", "Ga", "Sb", "Ga", "Sb", "Ga", "Sb", "Ga", "P", "Ga", "P", "Ga", "Sb", "Ga", "P", "Ga", "P", "Ga", "P", "Ga", "Sb", "Ga", "Sb", "Ga", "P", "Ga", "P", "Ga", "P", "Ga", "Sb", "Ga", "P", "Ga", "Sb", "Ga", "Sb", "Ga", "Sb"], "positions_A": [[0.033, 11.169, 1.06], [0.127, 1.145, 3.028], [1.936, 2.619, 2.871], [1.899, 4.045, 1.001], [0.043, 11.062, 4.908], [0.006, 1.021, 6.869], [1.944, 2.653, 6.801], [1.871, 4.098, 4.707], [0.028, 5.492, 1.061], [0.011, 6.967, 2.935], [1.964, 8.358, 2.933], [2.035, 9.901, 1.1], [0.036, 5.591, 4.868], [0.132, 6.843, 6.871], [1.94, 8.349, 6.893], [1.867, 9.614, 4.916], [3.959, 11.365, 0.832], [3.874, 1.313, 2.828], [6.05, 2.586, 2.971], [6.079, 4.145, 0.984], [3.948, 11.05, 4.828], [3.994, 1.166, 6.933], [6.053, 2.641, 6.859], [6.11, 4.239, 4.889], [3.955, 5.543, 1.054], [4.01, 7.209, 2.965], [6.057, 8.373, 2.869], [5.966, 9.936, 1.061], [3.944, 5.554, 4.874], [3.874, 7.067, 6.881], [6.061, 8.336, 6.84], [6.121, 9.751, 4.741], [0.03, 11.074, 8.853], [0.124, 1.133, 10.764], [1.929, 2.623, 10.7], [1.864, 4.098, 8.886], [0.059, 11.075, 12.691], [0.038, 1.164, 14.605], [1.945, 2.871, 14.755], [1.871, 4.089, 12.522], [0.033, 5.564, 8.851], [0.012, 6.992, 10.731], [1.962, 8.368, 10.739], [1.981, 9.733, 8.813], [0.041, 5.551, 12.625], [0.162, 6.829, 14.649], [1.954, 8.43, 14.764], [1.886, 9.617, 12.725], [3.947, 11.104, 8.837], [3.864, 1.286, 10.662], [6.043, 2.601, 10.741], [6.106, 4.241, 8.811], [3.951, 11.091, 12.73], [3.96, 1.295, 14.785], [6.048, 2.789, 14.778], [6.107, 4.231, 12.678], [3.942, 5.549, 8.893], [4.014, 7.214, 10.796], [6.066, 8.388, 10.677], [5.992, 9.863, 8.87], [3.939, 5.529, 12.684], [3.841, 6.964, 14.78], [6.044, 8.262, 14.541], [6.118, 9.782, 12.522], [0.14, 0.063, 16.693], [0.045, 1.634, 18.468], [2.005, 2.991, 18.667], [1.991, 4.372, 16.764], [-0.004, 0.315, 20.411], [0.024, 1.579, 22.703], [2.097, 3.127, 22.748], [2.026, 4.316, 20.646], [0.016, 5.668, 16.733], [0.044, 7.136, 18.595], [2.003, 8.526, 18.507], [1.986, 9.924, 16.602], [0.164, 5.74, 20.516], [0.061, 7.123, 22.732], [1.994, 8.806, 22.893], [2.021, 10.074, 20.623], [3.843, 0.059, 16.792], [3.95, 1.612, 18.603], [5.984, 2.876, 18.481], [5.99, 4.409, 16.691], [3.986, 0.437, 20.684], [3.941, 1.638, 22.785], [5.863, 3.0, 22.9], [5.974, 4.319, 20.644], [3.968, 5.667, 16.737], [3.94, 7.134, 18.566], [5.976, 8.356, 18.674], [5.991, 9.946, 16.655], [3.839, 5.783, 20.479], [3.944, 7.14, 22.71], [6.008, 8.644, 22.746], [5.96, 10.071, 20.624], [0.16, 0.145, 24.886], [0.048, 1.654, 26.686], [2.013, 3.003, 26.786], [2.019, 4.34, 24.818], [-0.006, 0.306, 28.576], [0.01, 1.417, 30.916], [2.07, 2.96, 30.788], [2.019, 4.336, 28.79], [0.009, 5.629, 24.871], [0.058, 7.102, 26.742], [2.031, 8.5, 26.662], [2.037, 10.063, 24.857], [0.159, 5.792, 28.715], [0.042, 7.087, 30.979], [1.983, 8.733, 31.007], [2.013, 10.064, 28.772], [3.862, 0.263, 24.793], [3.957, 1.633, 26.738], [5.987, 2.862, 26.643], [5.972, 4.344, 24.825], [3.996, 0.407, 28.773], [3.965, 1.547, 30.879], [5.894, 2.883, 30.941], [5.99, 4.342, 28.781], [3.989, 5.656, 24.857], [3.951, 7.097, 26.705], [5.979, 8.325, 26.845], [5.981, 10.043, 24.889], [3.854, 5.799, 28.644], [3.981, 7.176, 30.837], [6.036, 8.688, 31.006], [5.977, 10.047, 28.813]]}, "run_times": ["r²SCAN+rVV10 relaxation of a strained layer in VASP, 2 runs (32 atoms): 1,449 to 3,779 s each on 16 vCPUs (AMD EPYC, Intel Xeon).", "r²SCAN and HSE06 levels of a strained layer in VASP, 2 runs (32 atoms): 1,416 to 3,078 s each on 16 vCPUs (AMD EPYC, Intel Xeon).", "r²SCAN levels of a strained layer, without and with spin–orbit coupling, in VASP, 2 runs (32 atoms): 752 to 842 s each on 16 vCPUs (AMD EPYC, Intel Xeon).", "r²SCAN relaxation of the superlattice in VASP (128 atoms): 4,625 s on 60 vCPUs (AMD EPYC)."]}